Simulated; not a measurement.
{"material": "amorphous Ta₆₇Ba₃₃ oxide", "family": "optical oxide films and glasses", "design": {"base": "Ta", "second": "Ba", "second_percent": 33, "third": null, "third_percent": 0, "fourth": null, "fourth_percent": 0}, "nominal_atomic_percent": {"Ba": 10.98, "O": 66.72, "Ta": 22.3}, "method": "One cell of this glass, which learned potentials quenched from the melt and DFT then relaxed. One cell's values scatter about the glass's. Springs kept the hot anions from pairing. So fast a quench leaves more disorder than a real glass has, and the composition may really crystallise or unmix. VASP then calculated the cells in r²SCAN+rVV10 at one k-point, without spin. A cell counts as relaxed if no force is over 0.15 eV/Å. A learned potential proposes how the ions follow a strain or a field, and directions in which it slides are pinned. That can leave one cell's modulus a fifth too high. The moduli are Voigt's averages, an upper bound. Neighbours are counted within 1.32 times the cation's usual distance to its three nearest anions, and their means are over the cations. The mean bond length averages each kind of bond's median. The formation energy is from the elements' crystals and molecules, whose runs had their own cutoff and k-meshes, with no correction. The electrons' responses are plain r²SCAN's. The spectrum is of independent electrons on a finer mesh, with the empty bands raised by HSE06's shift. Tauc's line is fitted where α is 30,000 to 200,000 per cm, and no gap is given where it ends well below the cells' lowest transitions. The index is at 633 nm, from ε∞ in a finite field, with that spectrum's dispersion.", "check_against_measurements": {"summary": "Against measurements on dense films and bulk glasses of oxides and oxynitrides, this method's mean error, and its root-mean-square error in a change, were: density 1% low and 5% (45 cases); Young's modulus 18% low and 21% (29 cases); index 1% high and 3% (34 cases); dielectric constant κ 3% low and 37% (76 cases); Tauc gap 13% low and 23% (31 cases, and 1 with no value). Over amorphous materials of all sorts, they were 1% high and 2% for 50 bond lengths, and 1% high and 13% for 53 coordination numbers. No formation energy or thermal conductivity was compared.", "properties": {"density": {"bar": "met", "least_change_taken_as_resolved": "12%"}, "Young's modulus": {"bar": "missed, with an error in a change of 21% (23% among films), against a bar of 11% and 64% for predicting no change", "least_change_taken_as_resolved": "26%"}, "refractive index": {"bar": "missed, with an error in a change of 4.1% among films, against a bar of 3.5% and 19% for predicting no change", "least_change_taken_as_resolved": "7%"}, "dielectric constant κ": {"bar": "missed, with an error in a change of 37% (45% among films), against a bar of 15% and 90% for predicting no change", "least_change_taken_as_resolved": "57%"}, "Tauc gap": {"bar": "missed, with an error in a change of 23%, against a bar of 9% and 39% for predicting no change", "least_change_taken_as_resolved": "26%"}, "mean bond length": {"bar": "missed, with an error in a change of 2.7% among films, against a bar of 2% and 22% for predicting no change", "least_change_taken_as_resolved": "4%"}, "mean coordination number": {"bar": "missed, with an error in a change of 13% (15% among films), against a bar of 10% and 69% for predicting no change", "least_change_taken_as_resolved": "17%"}}}, "atoms_in_the_cell": {"Ba": 11, "O": 66, "Ta": 22}, "density_g_per_cm3": 7.003, "youngs_modulus_gpa": 76.715, "mean_coordination": 6.303, "mean_bond_length_angstrom": 2.297, "formation_energy_ev_per_atom": -3.174, "static_dielectric_constant": 16.02, "refractive_index": 1.981, "tauc_gap_ev": 4.874, "bulk_modulus_gpa": 68.938, "shear_modulus_gpa": 29.179, "electronic_dielectric_constant": 3.787, "hse06_gap_between_levels_at_gamma_ev": 4.478, "failures": [], "structure_from_the_learned_potential": {"cubic_cell_side_angstrom": 11.645, "positions_angstrom": {"Ba": [[2.987, 10.483, 5.688], [7.266, 10.062, 6.869], [8.934, 4.9, 4.871], [6.306, 10.446, 2.924], [5.216, 5.062, 9.886], [4.04, 4.549, 3.298], [2.706, 8.462, 10.432], [7.014, 9.292, 11.143], [11.228, 9.701, 0.323], [2.729, 0.487, 1.443], [11.124, 7.904, 7.189]], "O": [[1.489, 4.834, 3.989], [0.331, 11.344, 4.564], [9.169, 0.356, 8.186], [7.82, 2.283, 1.294], [6.114, 4.456, 1.533], [3.072, 5.881, 0.188], [3.638, 6.495, 5.455], [11.457, 4.805, 8.618], [4.932, 7.091, 2.405], [10.532, 10.262, 6.392], [7.638, 5.05, 9.042], [1.717, 10.919, 10.829], [1.352, 11.169, 8.007], [6.963, 1.318, 7.536], [6.242, 2.0, 10.602], [9.698, 5.728, 10.568], [2.388, 7.163, 3.105], [7.761, 8.246, 8.851], [4.6, 9.137, 0.669], [1.936, 9.059, 1.177], [6.156, 5.797, 4.409], [2.51, 4.556, 9.567], [8.681, 0.158, 5.447], [0.777, 5.838, 6.282], [11.511, 1.051, 9.451], [9.811, 3.063, 10.168], [9.231, 3.343, 7.461], [8.344, 6.113, 2.703], [8.542, 9.413, 4.355], [0.356, 4.317, 11.334], [11.218, 5.232, 2.026], [4.859, 2.966, 8.313], [10.774, 2.639, 1.368], [10.531, 9.547, 2.955], [10.852, 1.37, 6.457], [2.044, 3.659, 1.674], [5.795, 0.135, 4.939], [1.423, 8.381, 5.461], [10.766, 9.839, 9.141], [5.158, 1.509, 1.894], [3.659, 10.02, 3.192], [10.437, 0.631, 0.069], [8.251, 11.157, 1.143], [7.608, 2.528, 5.432], [2.885, 4.437, 6.919], [6.628, 6.725, 0.01], [9.391, 6.056, 7.57], [7.522, 7.306, 6.157], [1.185, 1.846, 3.143], [3.791, 0.669, 9.82], [5.653, 6.421, 7.603], [0.464, 7.217, 11.125], [1.54, 2.03, 11.083], [2.137, 1.664, 5.753], [1.864, 7.052, 8.425], [10.06, 7.544, 1.236], [4.161, 3.305, 0.01], [2.096, 2.184, 8.338], [11.055, 3.125, 4.362], [6.133, 10.988, 9.224], [4.588, 2.863, 5.395], [10.147, 7.142, 4.407], [7.435, 8.307, 2.109], [5.334, 8.772, 5.426], [4.506, 0.815, 7.167], [9.806, 0.564, 3.221]], "Ta": [[10.025, 10.674, 4.475], [3.39, 2.654, 7.117], [5.535, 6.96, 5.694], [9.215, 1.028, 1.504], [5.497, 1.051, 9.071], [7.608, 6.69, 7.949], [10.944, 6.101, 0.269], [1.841, 0.624, 9.56], [10.974, 11.27, 8.077], [0.479, 3.784, 2.82], [5.946, 1.664, 5.862], [6.636, 6.496, 1.815], [9.564, 4.558, 8.956], [5.953, 2.688, 0.774], [3.448, 8.542, 2.09], [9.266, 7.94, 3.03], [2.433, 4.233, 11.486], [8.898, 1.598, 6.75], [11.254, 2.373, 11.158], [1.543, 5.316, 8.031], [1.868, 6.714, 4.867], [0.497, 1.54, 4.901]]}}, "structure_relaxed_by_dft": {"cubic_cell_side_angstrom": 11.579, "positions_angstrom": {"Ba": [[2.987, 10.429, 5.67], [7.248, 9.974, 6.814], [8.988, 4.86, 4.917], [6.276, 10.418, 2.877], [5.205, 5.066, 9.898], [3.903, 4.498, 3.304], [2.707, 8.448, 10.353], [7.038, 9.128, 11.155], [11.141, 9.669, 0.305], [2.663, 0.381, 1.44], [11.086, 7.847, 7.319]], "O": [[1.366, 4.853, 3.932], [0.428, 11.234, 4.593], [9.12, 0.338, 8.137], [7.758, 2.181, 1.37], [6.072, 4.356, 1.673], [3.05, 5.892, 0.18], [3.524, 6.497, 5.29], [11.397, 4.789, 8.569], [4.809, 7.054, 2.429], [10.494, 10.162, 6.4], [7.555, 4.955, 8.891], [1.688, 10.897, 10.73], [1.373, 11.151, 7.943], [6.955, 1.338, 7.488], [6.236, 2.006, 10.576], [9.588, 5.746, 10.451], [2.201, 7.205, 3.015], [7.621, 8.14, 8.797], [4.595, 9.083, 0.653], [1.934, 9.115, 1.133], [6.084, 5.793, 4.25], [2.521, 4.532, 9.516], [8.666, 0.116, 5.4], [0.745, 5.791, 6.252], [11.448, 1.118, 9.372], [9.684, 3.056, 10.111], [9.262, 3.321, 7.364], [8.35, 6.045, 2.764], [8.564, 9.311, 4.358], [0.32, 4.315, 11.249], [11.055, 5.225, 1.986], [4.87, 2.977, 8.283], [10.686, 2.636, 1.361], [10.549, 9.458, 2.949], [10.828, 1.311, 6.425], [1.978, 3.672, 1.667], [5.78, 0.096, 4.911], [1.338, 8.383, 5.492], [10.736, 9.805, 9.149], [5.083, 1.414, 1.896], [3.648, 9.975, 3.179], [10.412, 0.641, 0.057], [8.342, 11.003, 1.19], [7.608, 2.496, 5.36], [2.943, 4.468, 6.842], [6.58, 6.596, 0.166], [9.311, 6.033, 7.48], [7.435, 7.234, 6.04], [1.162, 1.827, 3.088], [3.797, 0.718, 9.745], [5.544, 6.333, 7.466], [0.434, 7.219, 11.035], [1.549, 2.066, 11.004], [2.164, 1.702, 5.692], [1.924, 7.013, 8.355], [9.92, 7.53, 1.179], [4.142, 3.313, 0.056], [2.057, 2.255, 8.25], [10.959, 3.082, 4.335], [6.132, 10.918, 9.185], [4.597, 2.874, 5.332], [10.255, 7.07, 4.375], [7.364, 8.21, 2.251], [5.259, 8.746, 5.425], [4.509, 0.846, 7.117], [9.904, 0.559, 3.242]], "Ta": [[10.058, 10.575, 4.471], [3.412, 2.671, 7.067], [5.42, 6.92, 5.583], [9.224, 1.003, 1.536], [5.533, 1.066, 9.032], [7.498, 6.609, 7.83], [10.834, 6.094, 0.228], [1.868, 0.689, 9.489], [10.935, 11.222, 8.041], [0.382, 3.758, 2.76], [5.932, 1.651, 5.801], [6.572, 6.395, 1.991], [9.51, 4.532, 8.871], [5.905, 2.635, 0.834], [3.41, 8.504, 2.073], [9.257, 7.868, 3.052], [2.411, 4.228, 11.428], [8.87, 1.571, 6.685], [11.176, 2.376, 11.045], [1.573, 5.274, 7.963], [1.704, 6.733, 4.781], [0.52, 1.52, 4.855]]}}, "run_times": ["melt and quench on the learned potential PET-MAD-S 1.6 (with VASP's single points, to correct its pressure), 6 runs (97 to 99 atoms): 6,395 to 12,802 s each on 4 vCPUs (AMD EPYC).", "r²SCAN+rVV10 relaxation in VASP, 6 runs (97 to 99 atoms): 869 to 3,307 s each on 16 vCPUs (AMD EPYC, Intel Xeon).", "r²SCAN response to a field in VASP, 4 runs (99 atoms): 1,307 to 3,634 s each on 16 vCPUs (AMD EPYC, Intel Xeon).", "r²SCAN response to a field in VASP (again, by damped steps, as the Born charges had missed their sum rule) (99 atoms): 5,341 s on 16 vCPUs (AMD EPYC).", "r²SCAN+rVV10 force constants in VASP, 4 runs (99 atoms): 1,162 to 1,863 s each on 16 vCPUs (AMD EPYC, Intel Xeon).", "r²SCAN+rVV10 elastic constants in VASP, 6 runs (97 to 99 atoms): 1,302 to 2,264 s each on 16 vCPUs (AMD EPYC, Intel Xeon).", "HSE06 levels in VASP, 4 runs (99 atoms): 308 to 427 s each on 16 vCPUs (AMD EPYC).", "r²SCAN optical spectrum in VASP, 4 runs (99 atoms): 662 to 1,082 s each on 16 vCPUs (Intel Xeon)."]}